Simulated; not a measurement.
{"pair": "Zr–Zr", "atomic_numbers": [40, 40], "series": ["Short-range repulsion between Zr and another atom", "Short-range repulsion between two atoms of one element"], "about": "The energy of two neutral atoms as they're pushed together, over that of the separate atoms in the same method. It sets how an ion scatters and slows in plasma etching, sputtering and implantation. Each value is that of the lowest electronic state found with the nuclei at rest. A real collision can be too fast to stay in that state, and can eject electrons, and in a solid the neighbours change the last few eV.", "method": "All-electron calculations in PySCF, spin-unrestricted, with scalar relativity (spin-free X2C), Gaussian nuclei, density fitting and no spin–orbit coupling. The basis is Dyall's uncontracted all-electron triple-zeta one, to which we added even-tempered diffuse functions, and d and f functions in its gaps. It has no counterpoise correction. Of the functionals, r²SCAN is the main one, and only ωB97M-V has a term for dispersion.", "search": "At each distance r²SCAN searched the spins and the numbers of filled σ, π, δ and φ orbitals, in the like double-zeta basis, with real orbitals and the symmetry C2v. It moved one electron at a time, tried the neighbouring distances' configurations and orbitals, and tried opposite spins on the two atoms. The other methods ranked up to twelve of its configurations within 2 eV of its lowest, in that basis. Its own lowest few and each of theirs were then run in the triple-zeta basis, where each method gives its lowest. They all start from r²SCAN's orbitals, so they can miss a state that it puts higher or lacks, as where Hartree–Fock would part the two spins further, or slide into another of the same symmetry. No solution's stability was tested, so one may be a saddle point, and too high. For each free atom, up to eight within 2 eV were run in every method. A d-block atom was also run from every high-spin filling of its s and d orbitals, and of their hybrids. Under about 100 eV, Hartree–Fock then made a like search of its own for the pair, and gives the lower of its two results. MP2 and CCSD(T) weren't run on that search's states.", "correlated_methods": "CCSD(T) is unrestricted MP2 in the triple-zeta basis, plus the difference between CCSD(T) and MP2 in the double-zeta one, without its highest empty orbitals. For the pair it's the lowest over the configurations that are lowest in r²SCAN, ωB97M-V or MP2. A run with an amplitude over 0.6 has broken down, and isn't counted, for the pair or for an atom. CCSD(T) also needs the same Hartree–Fock determinant in both bases. So under 100 eV it isn't given where a jump in the difference between their MP2 correlation energies suggests otherwise, as at about 0.2% of points. MP2 and CCSD(T) correlate the outer 24 of the 80 electrons, and are given only at distances where a gap still lies between those and the rest. In MP2 tests of four heavy pairs that freeze shallow shells, that raised the repulsion by up to 4% at 20 to 110 eV, and by up to 16% at a few eV.", "formulas": "ZBL, Kr–C and Molière aren't calculations of this pair. They're the general screened Coulomb formulas that simulators of sputtering and implantation use, with the last two on Firsov's screening length, as in SDTrimSP's manual (Mutzke et al., report IPP 2019-02).", "numerical_checks": "A sample of 89 pairs was searched again, about twice as widely. Atoms with open d shells are the hardest to search, and there is one such atom in 39 of those pairs, and two in 14. Of the sample's 1845 distances, the second search was over 0.05 eV lower at 5 (at worst by 0.08 eV, for Mg–La at 2.2 Å, or 4% of its energy of 2.11 eV), and the first at 4 (at worst by 0.12 eV, for Br–Zr at 2 Å, or 7.1% of its energy of -1.67 eV). At 24 test geometries of 12 pairs, a much finer grid, exact integrals on the same density, and dropping fewer nearly dependent functions each moved r²SCAN's repulsion by at most 0.004 eV, and at most 0.7%.", "lab_check": "This sort of pair hasn't been checked against measurements, which we have only for pairs of noble gases. Pairs of noble gases missed our check against 26 curves of 14 pairs, which were fitted to the scattering of fast beams between 1954 and 1974, and mostly come from one review (Leonas, Sov. Phys. Usp. 15, 266 (1973)). At the middles of those curves, from 0.4 to 78 eV, r²SCAN's closest approach is off by a mean 5.4% (the mark was 5%, the signed mean is +3.7% and the worst 13%), CCSD(T)'s by 5.4% and the ZBL formula's by 9.7%. In its changes between pairs, of a mean 0.61 Å, r²SCAN is off by 21% (the mark was a third), with the right sign in 219 of the 222 over 0.1 Å.", "doubts": ["CCSD(T) puts the free Zr atom's configuration that is lowest in r²SCAN 0.7 eV over another. So the two methods' curves end in unlike atoms, and r²SCAN's last few eV are less sure, as are the formulas' errors against them.", "Some of these results are doubtful; see the notes after them."], "free_atoms_in_r²SCAN": {"Zr": {"spin": 4, "highest_filled_level_eV": -3.19, "spin_in_other_methods": {"LDA": 2, "ωB97M-V": 2, "Hartree–Fock": 2, "MP2": 2, "CCSD(T)": 2}}}, "energies_eV": [{"distance_Å": 0.3, "r²SCAN": 9826.1, "LDA": 9800.5, "PBE0": 9819.8, "ωB97M-V": 9826.1, "Hartree–Fock": 9841.3, "MP2": 9835.8, "CCSD(T)": 9837.8, "ZBL": 9968.0, "Kr–C": 9589.0, "Molière": 10124.9}, {"distance_Å": 0.35, "r²SCAN": 6593.6, "LDA": 6572.8, "PBE0": 6588.7, "ωB97M-V": 6593.8, "Hartree–Fock": 6605.7, "ZBL": 6689.8, "Kr–C": 6437.1, "Molière": 7103.1}, {"distance_Å": 0.4, "r²SCAN": 4669.6, "LDA": 4652.2, "PBE0": 4665.8, "ωB97M-V": 4670.1, "Hartree–Fock": 4681.2, "ZBL": 4646.2, "Kr–C": 4460.8, "Molière": 5140.3}, {"distance_Å": 0.45, "r²SCAN": 3344.8, "LDA": 3331.0, "PBE0": 3342.1, "ωB97M-V": 3344.8, "Hartree–Fock": 3355.4, "ZBL": 3316.6, "Kr–C": 3171.5, "Molière": 3803.2}, {"distance_Å": 0.5, "r²SCAN": 2386.2, "LDA": 2375.0, "PBE0": 2383.9, "ωB97M-V": 2386.0, "Hartree–Fock": 2393.5, "MP2": 2387.3, "CCSD(T)": 2389.3, "ZBL": 2421.0, "Kr–C": 2303.3, "Molière": 2860.2}, {"distance_Å": 0.6, "r²SCAN": 1313.0, "LDA": 1304.6, "PBE0": 1311.6, "ωB97M-V": 1313.0, "Hartree–Fock": 1319.4, "MP2": 1313.4, "CCSD(T)": 1315.3, "ZBL": 1359.2, "Kr–C": 1278.7, "Molière": 1674.4}, {"distance_Å": 0.7, "r²SCAN": 787.5, "LDA": 780.6, "PBE0": 786.5, "ωB97M-V": 787.6, "Hartree–Fock": 794.0, "MP2": 788.1, "CCSD(T)": 790.0, "ZBL": 804.2, "Kr–C": 748.3, "Molière": 1011.8}, {"distance_Å": 0.8, "r²SCAN": 492.2, "LDA": 486.1, "PBE0": 491.2, "ωB97M-V": 492.2, "Hartree–Fock": 498.9, "MP2": 492.7, "CCSD(T)": 494.7, "ZBL": 494.7, "Kr–C": 455.2, "Molière": 624.9}, {"distance_Å": 0.9, "r²SCAN": 310.2, "LDA": 304.8, "PBE0": 309.3, "ωB97M-V": 310.3, "Hartree–Fock": 317.2, "MP2": 310.1, "CCSD(T)": 312.4, "ZBL": 313.7, "Kr–C": 285.1, "Molière": 392.3}, {"distance_Å": 1.0, "r²SCAN": 196.4, "LDA": 191.7, "PBE0": 195.7, "ωB97M-V": 197.0, "Hartree–Fock": 203.7, "MP2": 196.0, "CCSD(T)": 198.6, "ZBL": 204.0, "Kr–C": 182.4, "Molière": 249.4}, {"distance_Å": 1.1, "r²SCAN": 123.9, "LDA": 119.8, "PBE0": 123.2, "ωB97M-V": 124.5, "Hartree–Fock": 130.6, "MP2": 123.3, "CCSD(T)": 125.7, "ZBL": 135.6, "Kr–C": 118.6, "Molière": 160.1}, {"distance_Å": 1.2, "r²SCAN": 78.51, "LDA": 74.89, "PBE0": 77.89, "ωB97M-V": 78.91, "Hartree–Fock": 84.55, "MP2": 77.58, "CCSD(T)": 79.92, "ZBL": 91.91, "Kr–C": 78.12, "Molière": 103.7}, {"distance_Å": 1.3, "r²SCAN": 49.03, "LDA": 45.6, "PBE0": 48.34, "ωB97M-V": 49.17, "Hartree–Fock": 54.71, "MP2": 48.02, "CCSD(T)": 50.23, "ZBL": 63.39, "Kr–C": 51.96, "Molière": 67.6}, {"distance_Å": 1.4, "r²SCAN": 29.69, "LDA": 26.46, "PBE0": 29.03, "ωB97M-V": 29.85, "Hartree–Fock": 35.2, "MP2": 28.44, "CCSD(T)": 30.69, "ZBL": 44.42, "Kr–C": 34.83, "Molière": 44.34}, {"distance_Å": 1.5, "r²SCAN": 17.13, "LDA": 14.05, "PBE0": 16.51, "ωB97M-V": 17.31, "Hartree–Fock": 22.47, "MP2": 15.68, "CCSD(T)": 17.93, "ZBL": 31.6, "Kr–C": 23.5, "Molière": 29.23}, {"distance_Å": 1.6, "r²SCAN": 9.03, "LDA": 6.094, "PBE0": 8.468, "ωB97M-V": 9.24, "Hartree–Fock": 14.2, "MP2": 7.42, "CCSD(T)": 9.645, "ZBL": 22.77, "Kr–C": 15.93, "Molière": 19.36}, {"distance_Å": 1.8, "r²SCAN": 0.904, "LDA": -1.796, "PBE0": 0.48, "ωB97M-V": 1.219, "Hartree–Fock": 5.518, "MP2": -0.884, "ZBL": 12.26, "Kr–C": 7.423, "Molière": 8.585}, {"distance_Å": 2.0, "r²SCAN": -1.924, "LDA": -4.441, "PBE0": -2.323, "ωB97M-V": -1.43, "Hartree–Fock": 2.193, "MP2": -3.944, "CCSD(T)": -1.892, "ZBL": 6.864, "Kr–C": 3.505, "Molière": 3.855}, {"distance_Å": 2.2, "r²SCAN": -2.641, "LDA": -5.003, "PBE0": -2.921, "ωB97M-V": -1.956, "Hartree–Fock": 1.193, "MP2": -4.954, "CCSD(T)": -2.763, "ZBL": 3.964, "Kr–C": 1.672, "Molière": 1.749}], "closest_approach": {"about": "The turning point of a head-on collision with that energy in the centre-of-mass frame, by interpolating each method's energies.", "values": [{"energy_eV": 1, "distance_Å": {"r²SCAN": 1.796, "LDA": 1.703, "PBE0": 1.778, "ωB97M-V": 1.811, "MP2": 1.734, "ZBL": 2.739, "Kr–C": 2.34, "Molière": 2.343}, "formulas'_errors_in_%_of_r²SCAN's_distance": {"ZBL": 52.6, "Kr–C": 30.3, "Molière": 30.5}, "of_the_methods_but_Hartree–Fock": {"spread_in_%_of_r²SCAN's_distance": 6.0, "against_ZBL": "all stop the atoms closer together"}}, {"energy_eV": 3, "distance_Å": {"r²SCAN": 1.725, "LDA": 1.657, "PBE0": 1.712, "ωB97M-V": 1.732, "Hartree–Fock": 1.926, "MP2": 1.682, "ZBL": 2.305, "Kr–C": 2.042, "Molière": 2.063}, "formulas'_errors_in_%_of_r²SCAN's_distance": {"ZBL": 33.6, "Kr–C": 18.4, "Molière": 19.6}, "of_the_methods_but_Hartree–Fock": {"spread_in_%_of_r²SCAN's_distance": 4.4, "against_ZBL": "all stop the atoms closer together"}}, {"energy_eV": 10, "distance_Å": {"r²SCAN": 1.585, "LDA": 1.545, "PBE0": 1.577, "ωB97M-V": 1.588, "Hartree–Fock": 1.674, "MP2": 1.563, "CCSD(T)": 1.595, "ZBL": 1.869, "Kr–C": 1.722, "Molière": 1.762}, "formulas'_errors_in_%_of_r²SCAN's_distance": {"ZBL": 17.9, "Kr–C": 8.6, "Molière": 11.2}, "of_the_methods_but_Hartree–Fock": {"spread_in_%_of_r²SCAN's_distance": 3.1, "against_ZBL": "all stop the atoms closer together"}}, {"energy_eV": 30, "distance_Å": {"r²SCAN": 1.398, "LDA": 1.378, "PBE0": 1.394, "ωB97M-V": 1.399, "Hartree–Fock": 1.436, "MP2": 1.39, "CCSD(T)": 1.404, "ZBL": 1.516, "Kr–C": 1.438, "Molière": 1.494}, "formulas'_errors_in_%_of_r²SCAN's_distance": {"ZBL": 8.4, "Kr–C": 2.8, "Molière": 6.9}, "of_the_methods_but_Hartree–Fock": {"spread_in_%_of_r²SCAN's_distance": 1.9, "against_ZBL": "all stop the atoms closer together"}}, {"energy_eV": 100, "distance_Å": {"r²SCAN": 1.147, "LDA": 1.139, "PBE0": 1.146, "ωB97M-V": 1.148, "Hartree–Fock": 1.161, "MP2": 1.145, "CCSD(T)": 1.151, "ZBL": 1.178, "Kr–C": 1.141, "Molière": 1.208}, "formulas'_errors_in_%_of_r²SCAN's_distance": {"ZBL": 2.7, "Kr–C": -0.6, "Molière": 5.3}, "of_the_methods_but_Hartree–Fock": {"spread_in_%_of_r²SCAN's_distance": 1.0, "against_ZBL": "all stop the atoms closer together"}}, {"energy_eV": 300, "distance_Å": {"r²SCAN": 0.907, "LDA": 0.903, "PBE0": 0.907, "ωB97M-V": 0.907, "Hartree–Fock": 0.912, "MP2": 0.907, "CCSD(T)": 0.909, "ZBL": 0.91, "Kr–C": 0.889, "Molière": 0.959}, "formulas'_errors_in_%_of_r²SCAN's_distance": {"ZBL": 0.3, "Kr–C": -2.0, "Molière": 5.7}, "of_the_methods_but_Hartree–Fock": {"spread_in_%_of_r²SCAN's_distance": 0.6, "against_ZBL": "all stop the atoms closer together"}}, {"energy_eV": 1000, "distance_Å": {"r²SCAN": 0.652, "LDA": 0.65, "PBE0": 0.652, "ωB97M-V": 0.652, "Hartree–Fock": 0.653, "MP2": 0.652, "CCSD(T)": 0.652, "ZBL": 0.657, "Kr–C": 0.645, "Molière": 0.702}, "formulas'_errors_in_%_of_r²SCAN's_distance": {"ZBL": 0.9, "Kr–C": -1.1, "Molière": 7.8}, "of_the_methods_but_Hartree–Fock": {"spread_in_%_of_r²SCAN's_distance": 0.3, "against_ZBL": "all stop the atoms closer together"}}, {"energy_eV": 3000, "distance_Å": {"r²SCAN": 0.466, "LDA": 0.4654, "PBE0": 0.4659, "ωB97M-V": 0.466, "Hartree–Fock": 0.4665, "ZBL": 0.4656, "Kr–C": 0.4585, "Molière": 0.4915}, "formulas'_errors_in_%_of_r²SCAN's_distance": {"ZBL": -0.1, "Kr–C": -1.6, "Molière": 5.5}, "of_the_methods_but_Hartree–Fock": {"spread_in_%_of_r²SCAN's_distance": 0.1, "against_ZBL": "they disagree on the sign"}}]}, "momentum_transfer_cross_section": {"about": "The classical scattering integral of 1 − cos θ over the impact area, at that energy in the centre-of-mass frame, by our own quadrature. A calculated curve counts only where it's positive, so the pair's attraction is left out. The nuclear stopping is the energy that the moving atom loses to one at rest, integrated over the impact area, and so is that area times half its loss in a head-on collision. It's for the elements' mean masses, and leaves out electronic stopping.", "values": [{"energy_eV": 100, "area_Å²": {"r²SCAN": 4.74, "LDA": 4.67, "PBE0": 4.72, "ωB97M-V": 4.74, "MP2": 4.73, "CCSD(T)": 4.77, "ZBL": 5.07, "Kr–C": 4.71, "Molière": 5.21}, "formulas'_errors_in_%_of_r²SCAN's_area": {"ZBL": 7.0, "Kr–C": -0.6, "Molière": 10.0}, "nuclear_stopping": {"Zr on Zr": {"energy_in_the_laboratory_eV": 200, "eV_Å²": {"r²SCAN": 474.0, "ZBL": 507.0}}}}, {"energy_eV": 300, "area_Å²": {"r²SCAN": 3.07, "LDA": 3.04, "PBE0": 3.07, "ωB97M-V": 3.07, "MP2": 3.07, "CCSD(T)": 3.08, "ZBL": 3.1, "Kr–C": 2.95, "Molière": 3.39}, "formulas'_errors_in_%_of_r²SCAN's_area": {"ZBL": 0.9, "Kr–C": -4.0, "Molière": 10.2}, "nuclear_stopping": {"Zr on Zr": {"energy_in_the_laboratory_eV": 600, "eV_Å²": {"r²SCAN": 921.0, "ZBL": 929.0}}}}, {"energy_eV": 1000, "area_Å²": {"r²SCAN": 1.68, "LDA": 1.67, "PBE0": 1.68, "ωB97M-V": 1.68, "MP2": 1.68, "CCSD(T)": 1.68, "ZBL": 1.68, "Kr–C": 1.61, "Molière": 1.91}, "formulas'_errors_in_%_of_r²SCAN's_area": {"ZBL": 0.0, "Kr–C": -3.9, "Molière": 13.8}, "nuclear_stopping": {"Zr on Zr": {"energy_in_the_laboratory_eV": 2000, "eV_Å²": {"r²SCAN": 1680.0, "ZBL": 1680.0}}}}, {"energy_eV": 3000, "area_Å²": {"r²SCAN": 0.868, "LDA": 0.866, "PBE0": 0.868, "ωB97M-V": 0.868, "ZBL": 0.877, "Kr–C": 0.849, "Molière": 0.997}, "formulas'_errors_in_%_of_r²SCAN's_area": {"ZBL": 1.0, "Kr–C": -2.3, "Molière": 14.8}, "nuclear_stopping": {"Zr on Zr": {"energy_in_the_laboratory_eV": 6000, "eV_Å²": {"r²SCAN": 2600.0, "ZBL": 2630.0}}}}]}, "electronic_states": {"about": "In r²SCAN. The screening is the energy as a share of the bare nuclei's repulsion. The spin is the excess of electrons with one spin over those with the other, or 2S. Where S² is well over S(S + 1), the determinant mixes several spin states, and its spin needn't be the true ground state's. Other methods' spins are given where their lowest configuration's differs. A dipole is positive if the second atom's end is. The next configuration's energy is over the lowest's, and is given only where one that was run lies within 1 eV. It has to differ in its numbers of σ, π, δ or φ electrons, or of doubly filled orbitals.", "values": [{"distance_Å": 0.3, "screening": 0.128, "electrons": "30 σ, 36 π, 12 δ, 2 φ", "spin": 0, "S²": 1.0, "highest_filled_level_eV": -3.96, "spin_in_other_methods": {"LDA": 2, "PBE0": 2, "ωB97M-V": 2, "Hartree–Fock": 2, "MP2": 2, "CCSD(T)": 2}, "next_configuration_eV": 0.83, "starts_tried": 16}, {"distance_Å": 0.35, "screening": 0.1, "electrons": "30 σ, 36 π, 12 δ, 2 φ", "spin": 0, "S²": 1.0, "highest_filled_level_eV": -0.53, "spin_in_other_methods": {"LDA": 2, "PBE0": 2, "ωB97M-V": 2, "Hartree–Fock": 2}, "next_configuration_eV": 0.67, "starts_tried": 18}, {"distance_Å": 0.4, "screening": 0.0811, "electrons": "31 σ, 36 π, 12 δ, 1 φ", "spin": 2, "S²": 2.0, "highest_filled_level_eV": -1.29, "spin_in_other_methods": {"LDA": 0, "ωB97M-V": 0}, "next_configuration_eV": 0.21, "starts_tried": 12}, {"distance_Å": 0.45, "screening": 0.0653, "electrons": "32 σ, 36 π, 12 δ", "spin": 0, "S²": 0.0, "highest_filled_level_eV": -5.42, "starts_tried": 7}, {"distance_Å": 0.5, "screening": 0.0518, "electrons": "32 σ, 36 π, 12 δ", "spin": 0, "S²": 0.0, "highest_filled_level_eV": -5.93, "starts_tried": 6}, {"distance_Å": 0.6, "screening": 0.0342, "electrons": "32 σ, 36 π, 12 δ", "spin": 0, "S²": 0.0, "highest_filled_level_eV": -5.89, "starts_tried": 5}, {"distance_Å": 0.7, "screening": 0.0239, "electrons": "32 σ, 36 π, 12 δ", "spin": 0, "S²": 0.0, "highest_filled_level_eV": -5.8, "starts_tried": 8}, {"distance_Å": 0.8, "screening": 0.0171, "electrons": "32 σ, 36 π, 12 δ", "spin": 0, "S²": 0.0, "highest_filled_level_eV": -5.37, "starts_tried": 9}, {"distance_Å": 0.9, "screening": 0.0121, "electrons": "32 σ, 36 π, 12 δ", "spin": 0, "S²": 0.0, "highest_filled_level_eV": -5.68, "starts_tried": 9}, {"distance_Å": 1.0, "screening": 0.00853, "electrons": "33 σ, 35 π, 12 δ", "spin": 2, "S²": 2.01, "highest_filled_level_eV": -4.84, "next_configuration_eV": 0.33, "starts_tried": 16}, {"distance_Å": 1.1, "screening": 0.00591, "electrons": "34 σ, 34 π, 12 δ", "spin": 2, "S²": 2.0, "highest_filled_level_eV": -5.1, "starts_tried": 16}, {"distance_Å": 1.2, "screening": 0.00409, "electrons": "34 σ, 34 π, 12 δ", "spin": 2, "S²": 2.0, "highest_filled_level_eV": -3.8, "next_configuration_eV": 0.01, "starts_tried": 36}, {"distance_Å": 1.3, "screening": 0.00277, "electrons": "34 σ, 36 π, 10 δ", "spin": 0, "S²": 1.01, "highest_filled_level_eV": -4.11, "spin_in_other_methods": {"LDA": 2, "PBE0": 2, "ωB97M-V": 2, "Hartree–Fock": 2, "MP2": 2, "CCSD(T)": 2}, "next_configuration_eV": 0.16, "starts_tried": 37}, {"distance_Å": 1.4, "screening": 0.0018, "electrons": "34 σ, 36 π, 10 δ", "spin": 0, "S²": 1.01, "highest_filled_level_eV": -3.81, "spin_in_other_methods": {"LDA": 2, "PBE0": 2, "ωB97M-V": 2, "Hartree–Fock": 2, "MP2": 2, "CCSD(T)": 2}, "next_configuration_eV": 0.56, "starts_tried": 40}, {"distance_Å": 1.5, "screening": 0.00112, "electrons": "34 σ, 36 π, 10 δ", "spin": 0, "S²": 1.01, "highest_filled_level_eV": -3.46, "spin_in_other_methods": {"LDA": 2, "PBE0": 2, "ωB97M-V": 2, "Hartree–Fock": 2, "MP2": 2, "CCSD(T)": 2}, "next_configuration_eV": 0.52, "starts_tried": 39}, {"distance_Å": 1.6, "screening": 0.000627, "electrons": "34 σ, 36 π, 10 δ", "spin": 0, "S²": 1.01, "highest_filled_level_eV": -3.04, "spin_in_other_methods": {"LDA": 2, "PBE0": 2, "ωB97M-V": 2, "Hartree–Fock": 2, "MP2": 2, "CCSD(T)": 2}, "next_configuration_eV": 0.49, "starts_tried": 40}, {"distance_Å": 1.8, "screening": 7.06e-05, "electrons": "34 σ, 36 π, 10 δ", "spin": 0, "S²": 1.01, "highest_filled_level_eV": -2.68, "spin_in_other_methods": {"LDA": 2, "PBE0": 2, "ωB97M-V": 2, "Hartree–Fock": 2}, "next_configuration_eV": 0.36, "starts_tried": 47}, {"distance_Å": 2.0, "screening": -0.000167, "electrons": "35 σ, 36 π, 9 δ", "spin": 2, "S²": 2.01, "highest_filled_level_eV": -3.43, "next_configuration_eV": 0.39, "starts_tried": 45}, {"distance_Å": 2.2, "screening": -0.000252, "electrons": "35 σ, 36 π, 9 δ", "spin": 2, "S²": 2.01, "highest_filled_level_eV": -3.27, "next_configuration_eV": 0.54, "starts_tried": 54}]}, "convergence_with_the_basis": [{"distance_Å": 0.45, "r²SCAN_eV": {"double_zeta": 3359.8, "triple_zeta": 3344.8, "quadruple_zeta": 3341.1}, "triple_over_quadruple_in_%": 0.1}, {"distance_Å": 0.9, "r²SCAN_eV": {"double_zeta": 310.7, "triple_zeta": 310.2, "quadruple_zeta": 308.9}, "triple_over_quadruple_in_%": 0.4}, {"distance_Å": 1.4, "r²SCAN_eV": {"double_zeta": 29.7, "triple_zeta": 29.69, "quadruple_zeta": 29.4}, "triple_over_quadruple_in_%": 1.0}, {"distance_Å": 1.6, "r²SCAN_eV": {"double_zeta": 9.076, "triple_zeta": 9.03, "quadruple_zeta": 8.882}, "triple_over_quadruple_in_%": 1.7}], "against_VASP": {"about": "How close VASP's PAW files can come. These are other runs than those above: r²SCAN without spin and with Fermi smearing of 0.3 eV, for the pair and its atoms, so that both codes treat spin and occupations alike. The values are free energies. VASP had its PBE-made files, a cubic box of 11 Å and the stated cutoff. Its error is against PySCF with all electrons, and includes those of its frozen cores, its overlapping spheres, its cutoff and its box, and that of PySCF's basis. The box's reached 3.5% in tests with Cs, at 3 eV. VASP's error is given as a percentage only where the all-electron repulsion is over 3 eV. A null is a run that didn't converge or finish, as VASP's may not where its spheres overlap far.", "values": [{"distance_Å": 1.0, "all_electrons_eV": 194.9, "VASP_eV": {"Zr_sv at 400 eV": 62.56, "Zr_sv_GW at 900 eV": 196.8}, "error_in_%": {"Zr_sv at 400 eV": -67.9, "Zr_sv_GW at 900 eV": 1.0}}, {"distance_Å": 1.1, "all_electrons_eV": 122.6, "VASP_eV": {"Zr_sv at 400 eV": 61.27, "Zr_sv_GW at 900 eV": 125.0}, "error_in_%": {"Zr_sv at 400 eV": -50.0, "Zr_sv_GW at 900 eV": 2.0}}, {"distance_Å": 1.2, "all_electrons_eV": 76.84, "VASP_eV": {"Zr_sv at 400 eV": 69.07, "Zr_sv_GW at 900 eV": 78.33}, "error_in_%": {"Zr_sv at 400 eV": -10.1, "Zr_sv_GW at 900 eV": 1.9}}, {"distance_Å": 1.3, "all_electrons_eV": 47.48, "VASP_eV": {"Zr_sv at 400 eV": 51.3, "Zr_sv_GW at 900 eV": 48.07}, "error_in_%": {"Zr_sv at 400 eV": 8.0, "Zr_sv_GW at 900 eV": 1.3}}, {"distance_Å": 1.4, "all_electrons_eV": 28.33, "VASP_eV": {"Zr_sv at 400 eV": 31.52, "Zr_sv_GW at 900 eV": 28.44}, "error_in_%": {"Zr_sv at 400 eV": 11.2, "Zr_sv_GW at 900 eV": 0.4}}, {"distance_Å": 1.5, "all_electrons_eV": 15.8, "VASP_eV": {"Zr_sv at 400 eV": 17.45, "Zr_sv_GW at 900 eV": 15.7}, "error_in_%": {"Zr_sv at 400 eV": 10.5, "Zr_sv_GW at 900 eV": -0.6}}, {"distance_Å": 1.6, "all_electrons_eV": 7.663, "VASP_eV": {"Zr_sv at 400 eV": 8.338, "Zr_sv_GW at 900 eV": 7.504}, "error_in_%": {"Zr_sv at 400 eV": 8.8, "Zr_sv_GW at 900 eV": -2.1}}, {"distance_Å": 1.8, "all_electrons_eV": -0.695, "VASP_eV": {"Zr_sv at 400 eV": -0.588, "Zr_sv_GW at 900 eV": -0.806}}, {"distance_Å": 2.0, "all_electrons_eV": -3.565, "VASP_eV": {"Zr_sv at 400 eV": -3.512, "Zr_sv_GW at 900 eV": -3.628}}, {"distance_Å": 2.2, "all_electrons_eV": -4.274, "VASP_eV": {"Zr_sv at 400 eV": -4.257, "Zr_sv_GW at 900 eV": -4.312}}]}, "notes_on_the_results": {"doubts": ["CCSD(T) isn't given at 1.8 Å, where it probably missed its lowest state.", "At 1.5, 1.6, 2, 2.2 Å MP2 is over 1.5 eV and over 10% from CCSD(T), so its second order isn't enough there.", "At 0.35 Å the outermost electron's level is bound by under 1 eV, if at all, so the basis may hold it too tightly."]}, "run_times": ["a free atom's levels in PySCF, in r²SCAN and then Hartree–Fock, to choose its frozen core (1 atoms): 7 s on 16 vCPUs (AMD EPYC).", "all-electron runs of a free atom in PySCF: a search of its configurations in r²SCAN, and then LDA, PBE0, ωB97M-V, Hartree–Fock, MP2 and CCSD(T) (1 atoms): 171 s on 16 vCPUs (Intel Xeon).", "all-electron runs of the pair at each distance in PySCF: a search of its configurations in r²SCAN, and then LDA, PBE0, ωB97M-V, Hartree–Fock, MP2 and CCSD(T) (2 atoms): 5,752 s on 32 vCPUs (AMD EPYC).", "a search of the pair's configurations, in all-electron Hartree–Fock in PySCF (2 atoms): 4,714 s on 16 vCPUs (AMD EPYC).", "all-electron runs of a free atom in PySCF, from each high-spin filling of its s and d orbitals: r²SCAN, LDA, PBE0, ωB97M-V, Hartree–Fock, MP2 and CCSD(T) (1 atoms): 260 s on 16 vCPUs (AMD EPYC).", "all-electron r²SCAN single points without spin in PySCF, of the pair and its atoms (2 atoms): 223 s on 16 vCPUs (Intel Xeon)."]}